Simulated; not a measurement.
{"formula": "CaMg(CO3)2", "space_group": "R-3", "property": "the elastic constants, and the bulk, shear and Young's moduli", "method": {"name": "small strains, starting from the crystal as relaxed in rVV10", "program": "VASP 6.6.1", "run_in": "rVV10", "as_run": ["VASP strained the relaxed crystal, in rVV10."], "by_quantity": ["bulk modulus: rVV10, Hill's mean"], "in_general": "The cell is strained slightly along each independent direction, its atoms are relaxed, and the elastic constants are read from the stresses, in the ground state's own method and magnetic order. The moduli are Hill's means for a dense polycrystal at 0 K. They say how a perfect crystal gives at first, and nothing of when it yields or breaks. Our DFT code, VASP or ABINIT gives the forces and stresses, and our own scripts fit the constants to them. Outside our DFT code they also relax the atoms, and they correct VASP's stress for its cutoff."}, "notes": ["VASP strained the relaxed crystal, in rVV10."], "values": {"bulk_modulus_in_GPa": 97, "shear_modulus_in_GPa": 46, "Young's_modulus_in_GPa": 120}, "structure": {"cell": {"a": 4.846, "c": 15.966}, "sites": [["Ca", "3a", 0, 0, 0], ["Mg", "3b", 0, 0, 0.5], ["C", "6c", 0, 0, 0.2431], ["O", "18f", 0.0332, 0.283, 0.2441]], "relaxed_in": "rVV10", "starting_structure": "a measured one from the Crystallography Open Database"}, "notes_on_the_results": {"notes": ["Elastic constants in GPa (atoms relaxed under strains of about 1%, x along a and y in the plane of a and b): C₁₁ = 205, C₁₂ = 70.4, C₁₃ = 61.7, C₃₃ = 113, C₄₄ = 42.0, C₁₄ = 20.7, C₁₅ = −12.5.", "A polycrystal, by Hill's mean: bulk modulus 96.7 GPa, shear modulus 46.4 GPa, Young's modulus 120 GPa, Poisson's ratio 0.29."]}, "run_times": {"this_calculation": ["The learned potential PET-OMat, finite-difference Hessian to precondition DFT's relaxation, 4 runs (10 atoms): 8 to 9 s each on 4 vCPUs (Intel Xeon), summing to 35 s.", "VASP, rVV10 relaxation in a fixed cell for the elastic constants, 4 runs (10 atoms, 196 k-points): from 3.1 min (2 steps) to 4.7 min (3 steps) on 16 vCPUs, summing to 16 min.", "Together these used 4.2 vCPU-hours."]}}